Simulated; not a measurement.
{"series": "On chlorides, heavier halides and chlorinated surfaces, a metal atom takes 1 acac in exchange for the surface's halide", "what_changes": "the surface", "about": "These values are gathered from the members' own records, and the series may have further members that aren't given here. A pair of members is compared in the methods that have both. The methods disagree on it if two put it in opposite orders, each by more than any stated margin, and it's otherwise too close to tell if one is within that margin. Signs are counted likewise. A percentage is null where the mean size is within the margin. Agreement between methods doesn't show that they're right.", "quantities": [{"quantity": "the energy to take up the last ligand from its acid, in eV"}, {"quantity": "the energy for the atom to leave with its ligands, in eV"}, {"quantity": "the energy of the whole removal from this site, in eV"}, {"quantity": "the energy of the whole removal from the bulk crystal, in eV", "methods_and_checks": ["A model of a step in thermal atomic layer etching. Materials and reagents are varied systematically, so this pair needn't be a known or workable etch. Each value is the energy of its equation's right side less the left, so a large positive one is a very unfavourable step. What isn't in square brackets is a gas. Each gas is the one written molecule, though some would condense or form dimers, as those of Al and Ga do strongly. Plane-wave PAW DFT, with no zero-point terms. Learned potentials proposed the structures, r²SCAN+rVV10 converged them, and any other method is a single point on those. RPBE has no dispersion term, so can put a state that dispersion binds, as it does a large adsorbed molecule, far too high. This sort missed our check against the temperatures at which chlorosilanes and TiCl₄ begin to etch fluoride powders, which tests only an order. Over 17 cases, the energy of an atom's whole removal from one flat face in r²SCAN+rVV10 put 28 of 38 like pairs (74%) in the measured order, where the mark was 75% and chance gives 50%. Those cases rest on seven slabs, and no other ligand or sort of surface was tested. With two or more ligands on the atom, one search alone can miss a far lower form. "], "members": [{"member": "AgCl(100)", "note": "[Ag's share of the crystal] + Hacac → Ag(acac) + HCl. It doesn't depend on the face. Its own record lists a doubt.", "r²SCAN+rVV10": 3.19, "HSE06-D3(BJ)": 3.2, "rev-vdW-DF2": 2.78, "RPBE": 1.86, "ωB97M-V": 3.01}, {"member": "CoCl₂(10-14)", "note": "[Co's share of the crystal] + Hacac → CoCl(acac) + HCl. It doesn't depend on the face.", "r²SCAN+rVV10": 1.91, "HSE06-D3(BJ)": 2.04, "rev-vdW-DF2": 1.58, "RPBE": 0.62, "ωB97M-V": 2.03}, {"member": "CoCl₂(10-14) with one added CoCl₂ unit", "note": "[Co's share of the crystal] + Hacac → CoCl(acac) + HCl. It doesn't depend on the face.", "r²SCAN+rVV10": 1.91, "HSE06-D3(BJ)": 2.04, "rev-vdW-DF2": 1.58, "RPBE": 0.62, "ωB97M-V": 2.03}, {"member": "CuBr(110)", "note": "[Cu's share of the crystal] + Hacac → Cu(acac) + HBr. It doesn't depend on the face. Its own record lists a doubt.", "r²SCAN+rVV10": 2.92, "HSE06-D3(BJ)": 3.19, "rev-vdW-DF2": 2.57, "RPBE": 1.91, "ωB97M-V": 2.84}, {"member": "CuCl(110)", "note": "[Cu's share of the crystal] + Hacac → Cu(acac) + HCl. It doesn't depend on the face. Its own record lists a doubt.", "r²SCAN+rVV10": 2.73, "HSE06-D3(BJ)": 2.88, "rev-vdW-DF2": 2.37, "RPBE": 1.68, "ωB97M-V": 2.59}, {"member": "CuCl₂(001)", "note": "[Cu's share of the crystal] + Hacac → CuCl(acac) + HCl. It doesn't depend on the face.", "r²SCAN+rVV10": 1.53, "HSE06-D3(BJ)": 1.67, "rev-vdW-DF2": 1.31, "RPBE": 0.4}, {"member": "FeCl₂(10-14)", "note": "[Fe's share of the crystal] + Hacac → FeCl(acac) + HCl. It doesn't depend on the face. rev-vdW-DF2 is less sure here. Its own record lists a doubt.", "r²SCAN+rVV10": 1.77, "HSE06-D3(BJ)": 1.97, "rev-vdW-DF2": 1.6, "RPBE": 0.57}, {"member": "LaCl₃(10-10)", "note": "[La's share of the crystal] + Hacac → LaCl₂(acac) + HCl. It doesn't depend on the face.", "r²SCAN+rVV10": 2.88, "HSE06-D3(BJ)": 3.03, "rev-vdW-DF2": 2.58, "RPBE": 1.04, "ωB97M-V": 3.06}, {"member": "MgCl₂(10-14)", "note": "[Mg's share of the crystal] + Hacac → MgCl(acac) + HCl. It doesn't depend on the face.", "r²SCAN+rVV10": 2.02, "HSE06-D3(BJ)": 2.13, "rev-vdW-DF2": 1.79, "RPBE": 1.0, "ωB97M-V": 1.99}, {"member": "MnCl₂(10-14)", "note": "[Mn's share of the crystal] + Hacac → MnCl(acac) + HCl. It doesn't depend on the face.", "r²SCAN+rVV10": 2.13, "HSE06-D3(BJ)": 2.28, "rev-vdW-DF2": 1.8, "RPBE": 0.9, "ωB97M-V": 2.23}, {"member": "NiCl₂(10-14)", "note": "[Ni's share of the crystal] + Hacac → NiCl(acac) + HCl. It doesn't depend on the face.", "r²SCAN+rVV10": 2.29, "HSE06-D3(BJ)": 2.29, "rev-vdW-DF2": 1.89, "RPBE": 0.88, "ωB97M-V": 2.28}, {"member": "NiCl₂(10-14) with one added NiCl₂ unit", "note": "[Ni's share of the crystal] + Hacac → NiCl(acac) + HCl. It doesn't depend on the face.", "r²SCAN+rVV10": 2.29, "HSE06-D3(BJ)": 2.29, "rev-vdW-DF2": 1.89, "RPBE": 0.88, "ωB97M-V": 2.28}, {"member": "α-PdCl₂(110)", "note": "[Pd's share of the crystal] + Hacac → PdCl(acac) + HCl. It doesn't depend on the face.", "r²SCAN+rVV10": 2.4, "HSE06-D3(BJ)": 2.57, "rev-vdW-DF2": 2.16, "RPBE": 1.13}, {"member": "δ-ZnCl₂(100)", "note": "[Zn's share of the crystal] + Hacac → ZnCl(acac) + HCl. It doesn't depend on the face.", "r²SCAN+rVV10": 1.68, "HSE06-D3(BJ)": 1.75, "rev-vdW-DF2": 1.49, "RPBE": 0.75, "ωB97M-V": 1.62}], "agreement": {"margin": 0.03, "all methods but RPBE": {"on_each_member's_sign": {"agree": 14, "disagree": 0}, "on_each_pair's_order": {"agree": 79, "disagree": 4, "too_close_to_tell": 8}}, "all methods": {"on_each_member's_sign": {"agree": 14, "disagree": 0}, "on_each_pair's_order": {"agree": 72, "disagree": 13, "too_close_to_tell": 6}}, "HSE06-D3(BJ) against r²SCAN+rVV10": {"on_each_member's_sign": {"agree": 14, "disagree": 0}, "on_each_pair's_order": {"agree": 86, "disagree": 0, "too_close_to_tell": 5}, "mean_absolute_difference_as_percent_of_the_mean_size": 5.3, "mean_absolute_difference_in_changes_between_members_as_percent_of_their_mean_size": 14.7}, "rev-vdW-DF2 against r²SCAN+rVV10": {"on_each_member's_sign": {"agree": 14, "disagree": 0}, "on_each_pair's_order": {"agree": 85, "disagree": 0, "too_close_to_tell": 6}, "mean_difference": -0.304, "mean_absolute_difference_as_percent_of_the_mean_size": 13.5, "mean_absolute_difference_in_changes_between_members_as_percent_of_their_mean_size": 15.8}, "ωB97M-V against r²SCAN+rVV10": {"on_each_member's_sign": {"agree": 11, "disagree": 0}, "on_each_pair's_order": {"agree": 49, "disagree": 4, "too_close_to_tell": 2}, "mean_difference": 0.000909, "mean_absolute_difference_as_percent_of_the_mean_size": 4.0, "mean_absolute_difference_in_changes_between_members_as_percent_of_their_mean_size": 23.5}, "RPBE against r²SCAN+rVV10": {"on_each_member's_sign": {"agree": 14, "disagree": 0}, "on_each_pair's_order": {"agree": 78, "disagree": 9, "too_close_to_tell": 4}, "mean_difference": -1.24, "mean_absolute_difference_as_percent_of_the_mean_size": 55.0, "mean_absolute_difference_in_changes_between_members_as_percent_of_their_mean_size": 42.0}}}]}